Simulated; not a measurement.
{"formula": "CuAu2Zn", "space_group": "I4/mmm", "property": "plasma frequency and Fermi velocity", "method": {"name": "r²SCAN", "program": "The DFT code and BoltzTraP2 26.3.1", "known_error": "In our tests on 28 metals, its plasma frequencies missed the measured ones by 13% in the median and were mostly too high, most of all in the magnets Fe and FeSn, at 1.7 and 2.6 times the measured."}, "notes": ["BoltzTraP2 interpolated the bands from 288 irreducible k-points. The sums over the Fermi surface are at 300 K, without spin–orbit coupling. The plasma frequency is Drude's, unscreened. All electrons are taken to have one mean free path λ, which isn't calculated. Correlations that make electrons heavier are left out."], "structure": {"cell": {"a": 4.441, "c": 6.089}, "sites": [["Cu", "2a", 0, 0, 0], ["Au", "4d", 0, 0.5, 0.25], ["Zn", "2b", 0, 0, 0.5]], "relaxed_in": "r²SCAN", "starting_structure": "a calculated one from the Open Quantum Materials Database"}, "values": {"plasma_frequency_eV": 9.32, "rms_fermi_velocity_1e5_m_per_s": 13.7, "resistivity_times_mean_free_path_1e-16_ohm_m2": 7.81, "lowest_plasma_frequency_eV": 9.31, "highest_plasma_frequency_eV": 9.35, "resistivity_times_mean_free_path_along_best_axis_1e-16_ohm_m2": 7.73, "resistivity_times_mean_free_path_along_worst_axis_1e-16_ohm_m2": 7.85}, "ground_state": {"method": "r²SCAN", "program": "dft", "energy_above_hull_meV_per_atom": 0, "magnetic_order": "none"}, "notes_on_the_results": {"notes": ["The plasma frequency is 9.31 eV in the ab plane and 9.35 along c, with a root mean square of 9.32. On their own k-mesh, these sums have 0.27 states per eV and atom at the Fermi level.", "The resistivity times λ is 7.85 × 10⁻¹⁶ Ω m² in the ab plane and 7.73 along c, with a harmonic mean of 7.81."]}, "run_times": {"this_property": ["r²SCAN single point with band energies, 3 runs (4 atoms, 9×9×9 k-mesh): from 9 s (bands at 126 k-points) to 14 s (bands at 320 k-points) on 4 vCPUs (AMD EPYC), summing to 33 s.", "BoltzTraP2, band interpolation and Boltzmann transport, 2 runs (4 atoms, 3 bands): 6 s (126 irreducible k-points) and 6 s (288 irreducible k-points) on 4 vCPUs (AMD EPYC).", "Together these used 3.0 vCPU-minutes."]}}